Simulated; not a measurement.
{"formula": "La3PdZn", "space_group": "C2/m", "property": "orbital make-up of the electronic states", "method": {"name": "r²SCAN, with Löwdin's projections of the states", "program": "our DFT code", "known_error": "In our tests on 61 crystals, our DFT code and VASP agreed within 0.05 eV on a centre and 1 point on a share nine times in ten, but another choice of orbitals often changes a share by 10 to 60% of itself, and typically moves a centre by 0.1 eV, or by 0.3 for an early metal's d and 0.7 for a metal's p."}, "notes": ["Our DFT code projects the states on free atoms' orbitals, made orthogonal by Löwdin's method, and our own script averages over energy, so counts and shares are approximate.", "A shell's centre is the mean energy of the middle 80% of its filled states, over all its element's atoms, and its marks are the means around their 10% and 90% points. Its count includes its share of the bonds, so a formally empty shell has one too.", "In our tests against measurement (in arXiv:1505.05245 and arXiv:2007.11150), r²SCAN put the d states of Zn and Cd 1.6 to 3.2 eV too high.", "Energies are from the Fermi level, and states are counted down to −12 eV, or −17 for La 5d and Zn 3d. A shell may have gaps between its marks, so its centre is a mean and needn't be a level. Weight in a distant band can pull a mark far out, and the centre too.", "Densities of states are of both spins, and are converged to about 5%, except beside narrow peaks and in dips. Those at the Fermi level are averaged over about 0.1 eV, so beside a steep edge they take in its tail.", "The rest of the states lies in shells that aren't named, such as most elements' outer s, or in no orbital, as between the atoms. Most metals' empty p shells aren't projected on, so their neighbours' counts and shares take in part of that weight.", "The d shell of La is wide enough to take in part of the neighbours' states, so its weight in the filled states and at the Fermi level can be too high.", "The f shell of La is empty in the free atom, so its count is mixed in from other states, and its weight in the filled states and at the Fermi level depends much on the projection."], "values": {"filled_shells": {"La 5d": {"electrons_per_atom": 2.4, "centre_eV": -1.51, "lower_mark_eV": -4.0, "upper_mark_eV": -0.2}, "La 4f": {"electrons_per_atom": 0.2, "centre_eV": -1.35, "lower_mark_eV": -3.7, "upper_mark_eV": -0.1}, "Pd 4d": {"electrons_per_atom": 9.2, "centre_eV": -3.45, "lower_mark_eV": -3.9, "upper_mark_eV": -2.7}, "Zn 3d": {"electrons_per_atom": 9.9, "centre_eV": -6.96, "lower_mark_eV": -7.3, "upper_mark_eV": -6.8}}, "states_at_the_fermi_level_per_eV_per_atom": 0.88, "mean_states_per_eV_per_atom_in_ranges_from_the_fermi_level": {"−1.5 to 0 eV": 0.88, "−0.3 to 0 eV": 0.85, "0 to 0.3 eV": 0.76, "0 to 1.5 eV": 1.29}, "shares_at_the_fermi_level_percent": {"La 5d": 71, "La 4f": 9, "Pd 4d": 4, "the rest": 17}, "states_at_the_fermi_level_per_eV_per_atom_of_its_element": {"La 5d": 1.03, "La 4f": 0.12, "Pd 4d": 0.17, "Zn 3d": 0.013}}, "structure": {"cell": {"a": 9.283, "b": 6.878, "c": 9.674, "beta": 117.22}, "sites": [["La", "4i", 0.1064, 0, 0.3196], ["La", "4i", 0.28, 0, 0.6815], ["La", "4i", 0.3127, 0, 0.0946], ["Pd", "4g", 0, 0.2181, 0], ["Zn", "4h", 0, 0.3208, 0.5]], "relaxed_in": "r²SCAN", "starting_structure": "a calculated one from the Alexandria database"}, "ground_state": {"method": "r²SCAN", "program": "our DFT code", "energy_above_hull_meV_per_atom": 38, "magnetic_order": "none"}, "notes_on_the_results": {"notes": ["Within 1.5 eV of the Fermi level the density of states, per eV and atom and averaged over about 0.1 eV, is highest (1.89) at the upper end of that range. Within 1.5 eV of the Fermi level it is lowest (0.67) at +0.25 eV."]}, "run_times": {"this_property": ["Our DFT code, r²SCAN single point with density of states (10 atoms, 7×7×7 k-mesh, 13×13×13 k-mesh for the density of states): 84 s on 16 vCPUs (AMD EPYC)."]}}